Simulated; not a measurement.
{"formula": "Na3VO4·3H2O", "space_group": "R3", "property": "point defect", "of": {"defect": "Ni on V's site"}, "method": {"name": "r²SCAN supercell at one k-point, searched from several starting structures in PBEsol, corrected for its size, and set against HSE06's band edges", "program": "VASP 6.6.1, with our DFT code for the band edges and the permittivity, and pydefect 0.10.1 for the correction", "known_error": "Twenty-nine levels of Ti to Cu, nearly all in tetrahedral semiconductors, were 0.2 eV from measured ones on average, but both in gaps of over 3.5 eV were 0.8 too high; formation energies were 0.5 eV off for Schottky and Frenkel pairs, nearly all in halides, and a like calculation of neutral oxygen vacancies was 0.8 eV off."}, "notes": ["Charges from +3 to −3 were calculated, in a supercell of 102 atoms whose images lie 10.1 Å apart. There, at one mean-value k-point, away from Γ, VASP relaxed 33 defect structures with PBEsol, and then, with r²SCAN, the best at each charge that the defect held. A relaxation stops, often at its first step in the second functional, once it is predicted to gain under 4 meV more in the first or 8 meV in the second, and that gain is counted. One that runs out of steps may have up to 50 meV left. The size correction (after Kumagai and Oba) uses a static permittivity of 6.6 to 6.9 by axis.", "Only the nearest neighbours are listed, so longer bonds may be left out.", "The remaining notes are on the crystal's structure and ground state.", "In a chromate or an alkali metal's vanadate, the gap in r²SCAN can be too wide, as four were by 15 to 23% in our tests."], "caution": "Some of these results are doubtful; see the notes after them.", "values": {"stable_charges": null, "transition_levels": null, "formation_energy_with_fermi_level_at_valence_band_top_eV": null, "formation_energy_with_fermi_level_in_mid_gap_eV": null}, "structure": {"cell": {"a": 8.438, "c": 7.711}, "sites": [["Na", "9b", 0.0188, 0.2317, 0], ["V", "3a", 0, 0, 0.5888], ["O", "3a", 0, 0, 0.8089], ["O", "9b", 0.0831, 0.2171, 0.5048], ["O", "9b", 0.1243, 0.6891, 0.8624], ["H", "9b", 0.0145, 0.6748, 0.1863], ["H", "9b", 0.0371, 0.8336, 0.3049]], "relaxed_in": "r²SCAN", "starting_structure": "a calculated one from the Materials Project"}, "ground_state": {"method": "r²SCAN", "program": "our DFT code", "energy_above_hull_meV_per_atom": 0, "magnetic_order": "none"}, "notes_on_the_results": {"notes": ["The band edges are HSE06's, by our DFT code, 5.7 eV apart. Aligned by the mean electrostatic potential, HSE06's valence-band top lies 0.72 eV below r²SCAN's, and its conduction-band bottom 0.59 eV above r²SCAN's, whose gap is 4.40 eV with the supercell's settings. Unless it is said below, a deep level stays put while those edges move, so its depth changes by that edge's shift.", "The defect's levels aren't settled, since at a charge of +3, +2, 0, −1, −2 and −3 a run didn't finish or didn't settle.", "The study goes on without counting those runs of the defect, so none of the numbers below is settled. That leaves no calculated state at a charge of +3 and +2, though one there may be stable. It may lie far lower, so any formation energy below may be far too high, and any charge beyond those that were calculated is a guess. As the Fermi level rises through the gap, the defect's charge goes from +1 to 0, then −2, then −3. (+1/0) lies 1.04 eV above the valence-band top and 4.67 eV below the conduction-band bottom. (0/−2) lies 2.81 eV above the valence-band top and 2.90 eV below the conduction-band bottom. It takes more than one electron at once (negative U), and there the charge −1 lies 0.36 eV higher. (−2/−3) lies 5.10 eV above the valence-band top and 0.60 eV below the conduction-band bottom.", "At a charge of −3, with two unpaired electrons and 82% of the atoms' spin on one Ni, it has 4 O at 1.80 to 2.05 Å, where V had 4 O at 1.70 to 1.73 Å. At a charge of −2, with three unpaired electrons and 68% of the atoms' spin on one Ni, it has 4 O at 1.74 to 1.93 Å, where V had 4 O at 1.70 to 1.73 Å. At a charge of 0, with one unpaired electron and 59% of the atoms' spin on one Ni, it has 4 O at 1.71 to 1.74 Å, where V had 4 O at 1.70 to 1.73 Å. At a charge of +1, with two unpaired electrons and 59% of the atoms' spin on one Ni, it has 3 O at 1.69 to 1.75 Å, where V had 4 O at 1.70 to 1.73 Å (of which 1 O is now 2.56 Å away), and lies 0.5 Å off the site, and one O atom has moved 1.8 Å off its site, and two O have formed a bond of 1.34 Å.", "Formation energy, not settled: 2.70 eV with the Fermi level in mid-gap (1.76 eV at the valence-band top and −3.61 eV at the conduction-band bottom), under the conditions of growth that favour the defect most, with chemical potentials, counted from the elements at 0 K, of −1.23 eV for Ni and −7.75 eV for V, in equilibrium with O₂ gas at 1000 K and 1 bar, solid NiO from the Materials Project, solid NaOH·H₂O from the Materials Project and solid Na₄VO₄(OH) from the Materials Project. Where the energy is below zero, the defect would form until it had moved the Fermi level.", "At a charge of −1 the defect can capture a hole from the valence-band top, which frees 3.16 eV. Its luminescence isn't settled, since its levels aren't, so these numbers are only for information. The atoms then move, by 2.3 amu^½ Å in mass-weighted distance, and give 1.13 eV to phonons, so the emission peaks at 2.03 eV. Of that relaxation, 0.45 eV is the correction for the cell's size, mostly for the ions' polarisation beyond it. The motion and its forces are only those within the cell. By the forces that set off that motion, the phonons' mean energy is 143 meV, and so the Huang–Rhys factor is 7.9. That makes the band 0.95 eV wide at half its height in the cold, and 0.95 eV at 300 K. The two states' parabolas cross 0.91 eV up, which is the classical barrier to capture without light. Any error in HSE06's gap passes into these energies. This capture is at the level (0/−1), 3.16 eV above the valence-band top and 2.54 eV below the conduction-band bottom. That isn't among the levels above, since the state at a charge of −1 misses being stable by 0.36 eV where it comes nearest. In that state, it has 4 O at 1.74 to 1.81 Å, where V had 4 O at 1.70 to 1.73 Å.", "At a charge of +3, +2, 0, −1, −2 and −3 at least one starting structure didn't settle, or rearranged the whole cell, and is left out. Where Ni has a partly filled d or f shell, its levels are less sure, since r²SCAN misplaces such a shell. The spin isn't settled, since with no unpaired electrons the charge of +1 lies only about 0.06 eV higher than with two."]}, "run_times": {"this_property": ["Our DFT code, r²SCAN single point (17 atoms, 4×4×4 k-mesh): 8 s on 4 vCPUs (Intel Xeon).", "Our DFT code, HSE06 single point with band energies (17 atoms, 54 k-points, bands at 3 k-points): 36 s on 16 vCPUs (Intel Xeon).", "Our DFT code, r²SCAN single point with band energies (17 atoms, 128 k-points, bands at 4 k-points): 10 s on 4 vCPUs (Intel Xeon).", "Our DFT code, r²SCAN DFPT Γ-point phonons, permittivity and Born charges with their ground state (17 atoms, 4×4×4 k-mesh, further k-points of its own for the field's response): 22 s on 16 vCPUs (AMD EPYC).", "pydefect, finite-size charge corrections, 31 runs: 2 to 4 s each on 4 vCPUs, summing to 92 s.", "Its runs, timed or not, include those on the perfect crystal, and any on an element, but not those behind its hull of competing phases."]}}